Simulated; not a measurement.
{"film": "amorphous In–Ga oxide (In:Ga = 1:5)", "defect": "one added H", "series": "Added H atoms in amorphous In–Ga oxide (In:Ga = 1:5), from site to site", "method": "Plane-wave PAW DFT in our DFT code, at the one k-point (¼, ¼, ¼) and at the film's own fixed lattice. r²SCAN found the structures, with the middle of a smooth cutoff at 330 eV in the searches and then at 540 eV. HSE06, DD-PBE0 and HISS are single points at those structures, at 510 eV. DD-PBE0 has 1/ε∞ = 0.298 of exact exchange, by the film's calculated ε∞, and HISS is a double range-separated hybrid. An even number of electrons was relaxed without spin, and then tested for a lower magnetic state in r²SCAN, but in the hybrids only at saddles with a narrow gap. \"HSE06, relaxed\" is no single point, but has each structure converged again in HSE06. At each charge DFT relaxed starting structures about the site, and for a full shell that stayed there a learned potential proposed more. The lowest form at the site was taken, which needn't be the lowest in the cell. Where hops were searched, it then settled, step by step, into any lower minimum that it reaches with its electrons kept, either over less than 0.2 eV or, if that minimum is no hop away, by a way no higher than its lowest hop. Values are for the settled form unless they say otherwise. H was searched throughout one sphere, of radius 3.5 Å about an O, so its forms lie at different places. At +1 it's a hydroxyl. At −1 it was searched as H⁻ on metal, and separately as a hydroxyl beside two electrons that metals trap within 4.2 Å of the H, and a level takes the lower of those in each method unless it says otherwise. That second search mostly began by drawing two metals together as the O between them made way. It had no learned potential, hops or settling, so how fast its form arises is unknown, and charge 0 wasn't started from it. A hop moves an O or H by over 1.5 Å to another site, or changes what an H is bonded to. It keeps any trapped electrons at every minimum and saddle on its way, and in r²SCAN has a barrier back of at least 0.15 eV. Its barrier is r²SCAN's highest saddle over the start, with no zero-point energy or correction for images. Where it has several, those within 0.1 eV of that one were tested too, and some lower ones, as where its prefactor is large. Its rate adds the waiting time over any of them that lengthens the wait by a quarter or more in some method. An untested one may still be the slowest. A rate is along that one way, and counts no time in any minimum but the start. A hop's end may fall further. A single hop may be undone, so these aren't the activation energies of diffusion. Climbing-image nudged elastic bands (NEBs) ran towards the likeliest neighbouring minima. A saddle was sought at each hump, and any that converged was relaxed down both sides, until saddles, or NEBs with no hump, joined the two ends, or a few rounds had run. The lowest hops found are given, with each sort of end in turn. Rates are from harmonic transition-state theory with quantum modes and no thermal expansion, times Skodje and Truhlar's tunnelling factor for a parabolic barrier. A prefactor is one saddle's rate divided by exp(−barrier/kT), so it includes the zero-point energy, which the barrier leaves out. Every method's rate has r²SCAN's prefactor, in which any other mode within 15 cm⁻¹ of zero counts as 15. The modes are the whole cell's, at the lower cutoff. Structures and charges are r²SCAN's. In, Ga and Zn count as bonded to O within 2.65, 2.35 and 2.5 Å, and to H within 2.45, 2.2 and 2.25. A bond to O is broken or made if it passes that by 0.15 Å on both sides. Coordinates are in Å from the O, the vacant site, the H or the middle of two H.", "film's_making": "The film is modelled by 8 cubic, periodic and stoichiometric cells of 180 atoms, with no surface and no hydrogen of their own. A learned potential cooled each from a melt, at 10 K/ps from 1,900 to 700 K, at no pressure. r²SCAN relaxed the cells to zero pressure, though a cube keeps a shear stress of about 1 GPa, and aged them: it put a vacancy (neutral, and +2) or a proton at each O, or a hydride beside each metal atom, relaxed, undid that and relaxed again, and kept any form that was over 0.04 eV lower with no O–O or metal–metal bond. A wider search can still find lower ones. A sputtered or ALD film isn't made so, and its structure may differ.", "known_errors": "At 34 sites r²SCAN's search was repeated with twice the effort and another seed. Of their 50 lowest barriers, 37 stayed within 0.05 eV. The rest moved by a median of 24%, and three several-fold, mostly as the defect began in another form. At the full cutoff and with opposite finite differences, 12 hops' r²SCAN prefactors moved by 0.08 of a decade (root mean square; 20%), but the harmonic approximation itself wasn't tested. Converged again in cells eight times as large, in r²SCAN at the lower cutoff, 61 barriers moved by 0.10 eV (root mean square; 12% of their mean), and most where the defect rearranges the film widely. Nine more had saddles whose filled level lay over r²SCAN's conduction edge or within 0.3 eV of it, and at least four of those ionised. Even with their electrons kept at the defect, the nine fell by 25% on average (17% in HSE06 at those structures), and two by over 75%. At the same structures, 31 r²SCAN barriers differed in VASP by 0.05 eV (root mean square; 6%). Against the RPA at the same structures, 36 barriers of defects with H were on average 12% lower in r²SCAN, and 7 to 8% in HSE06 and DD-PBE0, while HISS's scattered by 12%. For 24 of bare vacancies, the root mean square difference was 5% in HSE06 and DD-PBE0, 10% in r²SCAN and 14% in HISS. ", "lab_check": "We found no measurement of single hops in a film, or of H⁻'s, so only H⁺'s long-range diffusion was tested. For H⁺ in crystalline In₂O₃, HSE06's diffusivity at 450 °C was 6 times the measured one, within our bar of 30 times, but its activation energy was 44% (0.21 eV) too high, which misses our bar of 25%. In amorphous InGaZnO₄, HSE06's diffusivity (a geometric mean of eight cells) was off from four measured ones by a factor of 12 (from the logarithms' root mean square), within the bar of 30, being about 12 times too low at 100 °C and 19 times too high at 400. Its activation energy was 54% (0.44 eV) over the slope through those four, which misses the bar of 25%, and the other methods' were 46 to 68% over. The search was widened after the first comparison, in which HSE06 had a factor of 14 and 61%. The four are from one study, by way of a later paper's figure, of films rich in H whose ratio we took to be 1:1:1, and don't lie on one line: deuterium's slope up to 200 °C is 0.89 eV, and H's from 300 °C is 1.29. In crystalline ZnO, where we set no bar as measured slopes disagree, HSE06's diffusivity at 300 °C was about 85 times two measured ones, which traps may lower. Models of films' anneals and transistors' drift that were built on like calculations have missed their tests against measurements.", "cell": {"atoms": "In12 Ga60 O108", "side_Å": 13.13, "film's_density_g/cm³": 5.5}, "site": "cell 6, site 110, an O that was chosen at random, apart from its cell's others", "charges": [{"charge": "+1", "start": {"hydrogen_is": "a hydroxyl", "hydrogen": [{"nearest_O_Å": 0.997, "next_O_Å": 1.76, "between_those_O_Å": 2.74, "nearest_O's_metals": "Ga at 1.93 Å (4 O), Ga at 2.03 Å (5 O), In at 2.46 Å (6 O)", "Bader_charge_e": 0.62}]}, "search": "16 relaxations at neighbouring places, 37 NEBs and 42 saddles", "hops": [{"hop": "the proton moves to another O", "saddles_on_the_way": 1, "H_moves_Å": [0.77], "film's_change": {"furthest_move": "Ga by 0.17 Å"}, "saddle": {"its_unstable_mode_moves_most": "H", "hydrogen": [{"nearest_O_Å": 1.237, "next_O_Å": 1.24, "between_those_O_Å": 2.47, "nearest_O's_metals": "Ga at 1.92 Å (5 O), Ga at 2.07 Å (5 O), In at 2.21 Å (5 O)", "Bader_charge_e": 0.62}], "atoms_within_3.5_Å_of_the_moving_H_xyz": "H 0.00 0.00 0.00; O -0.66 0.17 -1.03; O 0.70 -0.05 1.02; O -1.26 -2.03 0.39; In 2.30 -1.07 -0.37; O 1.85 0.38 -1.76; Ga -2.39 -0.85 -0.52; In -0.95 2.33 -0.69; Ga 0.25 1.23 2.34; Ga 0.26 -0.24 -2.66; O 0.81 -2.13 -1.77; Ga 0.64 -1.54 2.37; O -1.12 2.22 1.52; O -2.96 0.80 0.16; O 1.49 -2.54 0.90; Ga -0.23 -3.23 -0.56", "imaginary_wavenumber_cm⁻¹": 934}, "end": {"hydrogen_is": "a hydroxyl", "hydrogen": [{"nearest_O_Å": 1.002, "next_O_Å": 1.72, "between_those_O_Å": 2.71, "nearest_O's_metals": "Ga at 1.94 Å (5 O), Ga at 2.16 Å (5 O), In at 2.25 Å (5 O)", "Bader_charge_e": 0.62}]}, "end_over_the_start_eV": {"r²SCAN": 0.01, "HSE06": 0.0, "DD-PBE0": 0.0, "HISS": -0.02}, "barrier_eV": {"r²SCAN": 0.17, "HSE06": 0.2, "DD-PBE0": 0.22, "HISS": 0.26, "HSE06, relaxed": 0.2}, "barrier's_range_across_methods": {"eV": 0.08, "percent_of_their_mean": 39}, "zero-point_change_eV": -0.12, "rates": {"100 °C": {"prefactor_THz": 170.0, "log10_of_the_rate_per_second": {"HSE06": 11.6, "DD-PBE0": 11.3, "HISS": 10.8, "HSE06, relaxed": 11.5}, "range_in_decades": 0.8, "H's_rate_over_D's": 3.3}, "250 °C": {"prefactor_THz": 58.0, "log10_of_the_rate_per_second": {"DD-PBE0": 11.7, "HISS": 11.3}, "range_in_decades": 0.4, "H's_rate_over_D's": 2.4}, "400 °C": {"prefactor_THz": 33.0, "log10_of_the_rate_per_second": {"HISS": 11.6}, "H's_rate_over_D's": 2.1}}, "notes": ["At the end, relaxing in HSE06 led to another structure, with a move of 0.8 Å, so that has no value.", "No rate is given where the highest saddle counted, with its zero-point energy, is under 2kT, or where it would pass kT/h, as the theory then fails."]}, {"hop": "the proton moves to another O", "saddles_on_the_way": 2, "H_moves_Å": [3.63], "film's_change": {"furthest_move": "O by 0.72 Å", "move_over_0.5_Å": "2 O and 1 In", "bonds_broken": "1 Ga–O"}, "saddle": {"its_unstable_mode_moves_most": "H", "hydrogen": [{"nearest_O_Å": 1.177, "next_O_Å": 1.31, "between_those_O_Å": 2.4, "nearest_O's_metals": "Ga at 1.94 Å (4 O), Ga at 1.95 Å (4 O), In at 2.27 Å (6 O)", "Bader_charge_e": 0.62}], "atoms_within_3.5_Å_of_the_moving_H_xyz": "H 0.00 0.00 0.00; O 1.02 -0.52 -0.29; O -1.31 0.04 -0.05; In -0.54 -1.09 -1.85; Ga 1.30 -1.65 1.28; O -0.27 -1.23 2.18; Ga -1.79 -1.52 1.13; Ga -2.19 1.26 1.05; O -1.05 -2.53 -0.42; Ga 2.56 -0.15 -1.40; O -0.86 2.27 1.80; O -0.75 0.38 -3.24; O -2.64 -0.09 2.26", "imaginary_wavenumber_cm⁻¹": 970}, "end": {"hydrogen_is": "a hydroxyl", "hydrogen": [{"nearest_O_Å": 0.971, "next_O_Å": 2.75, "between_those_O_Å": 2.91, "nearest_O's_metals": "Ga at 1.99 Å (4 O), Ga at 2.06 Å (4 O), In at 2.31 Å (6 O)", "Bader_charge_e": 0.61}]}, "end_over_the_start_eV": {"r²SCAN": 0.41, "HSE06": 0.37, "DD-PBE0": 0.37, "HISS": 0.33, "HSE06, relaxed": 0.37}, "barrier_eV": {"r²SCAN": 0.86, "HSE06": 0.79, "DD-PBE0": 0.79, "HISS": 0.77, "HSE06, relaxed": 0.79}, "barrier's_range_across_methods": {"eV": 0.09, "percent_of_their_mean": 11}, "zero-point_change_eV": -0.07, "rates": {"100 °C": {"prefactor_THz": 67.0, "log10_of_the_rate_per_second": {"r²SCAN": 2.2, "HSE06": 3.1, "DD-PBE0": 3.1, "HISS": 3.4, "HSE06, relaxed": 3.1}, "range_in_decades": 1.2, "H's_rate_over_D's": 4.4}, "250 °C": {"prefactor_THz": 25.0, "log10_of_the_rate_per_second": {"r²SCAN": 5.1, "HSE06": 5.8, "DD-PBE0": 5.8, "HISS": 6.0, "HSE06, relaxed": 5.8}, "range_in_decades": 0.9, "H's_rate_over_D's": 2.8}, "400 °C": {"prefactor_THz": 16.0, "log10_of_the_rate_per_second": {"r²SCAN": 6.8, "HSE06": 7.3, "DD-PBE0": 7.3, "HISS": 7.4, "HSE06, relaxed": 7.3}, "range_in_decades": 0.7, "H's_rate_over_D's": 2.2}}}, {"hop": "the proton moves to another O", "saddles_on_the_way": 4, "at_the_highest": "a rearrangement on the way", "H_moves_Å": [2.96], "film's_change": {"furthest_move": "O by 0.69 Å", "move_over_0.5_Å": "2 O", "bonds_broken": "1 Ga–O", "bonds_made": "1 In–O and 1 Ga–O"}, "saddle": {"its_unstable_mode_moves_most": "O", "hydrogen": [{"nearest_O_Å": 0.995, "next_O_Å": 1.92, "between_those_O_Å": 2.86, "nearest_O's_metals": "Ga at 1.93 Å (4 O), Ga at 1.95 Å (4 O)", "Bader_charge_e": 0.62}], "moving_O's_metals": "Ga at 1.79 Å (4 O), In at 2.09 Å (6 O)", "atoms_within_3.5_Å_of_the_moving_O_xyz": "O 0.00 0.00 0.00; Ga -0.73 0.78 1.44; H 0.63 1.74 -0.53; In 1.02 -1.33 -1.25; Ga -0.35 -2.09 1.59; O -2.13 1.74 0.61; O 0.67 2.73 -0.49; O -1.20 -0.64 2.55; O 0.36 -2.92 0.01; O 0.79 -0.05 -2.85; O 0.53 1.83 2.29; O -1.84 -0.36 -2.33; O 2.76 -1.22 -0.07; In -2.00 1.64 -1.64; O 1.19 -1.60 2.51; O -2.33 -2.49 -0.54", "imaginary_wavenumber_cm⁻¹": 165}, "end": {"hydrogen_is": "a hydroxyl", "hydrogen": [{"nearest_O_Å": 0.971, "next_O_Å": 2.72, "between_those_O_Å": 3.47, "nearest_O's_metals": "Ga at 1.95 Å (4 O), Ga at 1.98 Å (4 O)", "Bader_charge_e": 0.59}]}, "end_over_the_start_eV": {"r²SCAN": 0.46, "HSE06": 0.4, "DD-PBE0": 0.4, "HISS": 0.37, "HSE06, relaxed": 0.41}, "barrier_eV": {"r²SCAN": 0.9, "HSE06": 0.84, "DD-PBE0": 0.84, "HISS": 0.81, "HSE06, relaxed": 0.85}, "barrier's_range_across_methods": {"eV": 0.1, "percent_of_their_mean": 11}, "zero-point_change_eV": 0.0, "rates": {"100 °C": {"prefactor_THz": 9.0, "log10_of_the_rate_per_second": {"r²SCAN": 0.8, "HSE06": 1.6, "DD-PBE0": 1.6, "HISS": 2.1, "HSE06, relaxed": 1.5}, "range_in_decades": 1.3, "H's_rate_over_D's": 1.0}, "250 °C": {"prefactor_THz": 9.9, "log10_of_the_rate_per_second": {"r²SCAN": 4.3, "HSE06": 4.9, "DD-PBE0": 4.9, "HISS": 5.2, "HSE06, relaxed": 4.8}, "range_in_decades": 0.9, "H's_rate_over_D's": 1.0}, "400 °C": {"prefactor_THz": 10.0, "log10_of_the_rate_per_second": {"r²SCAN": 6.3, "HSE06": 6.7, "DD-PBE0": 6.7, "HISS": 7.0, "HSE06, relaxed": 6.7}, "range_in_decades": 0.7, "H's_rate_over_D's": 1.0}}}]}, {"charge": "−1", "start": {"hydrogen_is": "H on metal", "hydrogen": [{"nearest_O_Å": 2.617, "its_metals": "Ga at 1.55 Å (3 O)", "Bader_charge_e": -0.39}]}, "search": "22 relaxations at neighbouring places, 15 NEBs and 19 saddles", "ionising": "It can give electrons to the conduction band, as it becomes a hydroxyl. In r²SCAN the lowest such way found has its top 1.56 eV over the start. That is only an upper bound, and has no rate, since the band lies well over its true edge at this k-point.", "hops": [{"hop": "H moves among the metals", "saddles_on_the_way": 1, "H_moves_Å": [1.89], "film's_change": {"furthest_move": "Ga by 1.14 Å", "move_over_0.5_Å": "1 Ga and 1 O", "bonds_made": "1 In–O and 1 Ga–O"}, "saddle": {"its_unstable_mode_moves_most": "H", "hydrogen": [{"nearest_O_Å": 2.389, "its_metals": "Ga at 1.69 Å (4 O)", "Bader_charge_e": -0.48}], "atoms_within_3.5_Å_of_the_moving_H_xyz": "H 0.00 0.00 0.00; Ga -0.78 0.73 1.31; Ga -1.31 1.12 -1.59; O -2.24 0.84 0.03; O 0.81 1.52 1.88; O -0.08 0.44 -2.84; O -1.36 -0.60 2.63; O 2.52 1.62 -0.80; O 1.69 -1.79 -1.88; Ga 0.19 -1.37 -2.83; Ga 2.23 2.08 0.91; O -1.22 -2.38 -2.26", "imaginary_wavenumber_cm⁻¹": 184}, "end": {"hydrogen_is": "H on metal", "hydrogen": [{"nearest_O_Å": 2.472, "its_metals": "Ga at 1.59 Å (4 O)", "Bader_charge_e": -0.43}]}, "end_over_the_start_eV": {"r²SCAN": -0.13, "HSE06": -0.11, "DD-PBE0": -0.13, "HISS": -0.1, "HSE06, relaxed": -0.11}, "barrier_eV": {"r²SCAN": 0.26, "HSE06": 0.3, "DD-PBE0": 0.31, "HISS": 0.4, "HSE06, relaxed": 0.3}, "barrier's_range_across_methods": {"eV": 0.13, "percent_of_their_mean": 43}, "zero-point_change_eV": -0.05, "rates": {"100 °C": {"prefactor_THz": 9.6, "log10_of_the_rate_per_second": {"r²SCAN": 9.4, "HSE06": 8.9, "DD-PBE0": 8.8, "HISS": 7.6, "HSE06, relaxed": 8.9}, "range_in_decades": 1.8, "H's_rate_over_D's": 1.4}, "250 °C": {"prefactor_THz": 6.7, "log10_of_the_rate_per_second": {"r²SCAN": 10.3, "HSE06": 9.9, "DD-PBE0": 9.9, "HISS": 9.0, "HSE06, relaxed": 9.9}, "range_in_decades": 1.3, "H's_rate_over_D's": 1.3}, "400 °C": {"prefactor_THz": 5.6, "log10_of_the_rate_per_second": {"r²SCAN": 10.8, "HSE06": 10.5, "DD-PBE0": 10.4, "HISS": 9.8, "HSE06, relaxed": 10.5}, "range_in_decades": 1.0, "H's_rate_over_D's": 1.3}}}, {"hop": "from H on metal to a hydroxyl", "saddles_on_the_way": 2, "H_moves_Å": [2.69], "film's_change": {"furthest_move": "In by 2.09 Å", "move_over_0.5_Å": "1 In, 11 O and 3 Ga", "bonds_broken": "3 In–O and 2 Ga–O", "bonds_made": "6 Ga–O"}, "saddle": {"its_unstable_mode_moves_most": "H", "hydrogen": [{"nearest_O_Å": 1.25, "next_O_Å": 2.59, "between_those_O_Å": 2.96, "nearest_O's_metals": "Ga at 1.94 Å (5 O), Ga at 2.00 Å (4 O), Ga at 2.06 Å (4 O)", "Bader_charge_e": 0.19}], "atoms_within_3.5_Å_of_the_moving_H_xyz": "H 0.00 0.00 0.00; O -0.77 0.62 0.77; In 0.13 -1.01 -1.73; Ga -0.22 2.13 -0.51; Ga -2.39 -0.34 0.32; O -1.84 -1.57 -0.93; Ga -0.51 0.66 2.75; O 0.01 -2.73 1.06; O -1.02 1.84 -2.09; O 1.48 2.63 -0.20; O 1.84 -2.44 -1.25; O -2.26 -1.92 1.64; O 0.92 1.76 2.83", "imaginary_wavenumber_cm⁻¹": 1208}, "end": {"hydrogen_is": "a hydroxyl", "hydrogen": [{"nearest_O_Å": 0.976, "next_O_Å": 2.42, "between_those_O_Å": 3.2, "nearest_O's_metals": "Ga at 1.93 Å (5 O), Ga at 1.96 Å (4 O)", "Bader_charge_e": 0.58}], "trapped_electrons": {"of_the_highest_filled_level": "In with 3 O has 26% (and gains 0.84 e), Ga with 3 O has 13% (and gains 0.39 e)", "closest_of_those_metals": "In–Ga at 2.81 Å, against 5.10 in the perfect film"}}, "end_over_the_start_eV": {"r²SCAN": 1.28, "HSE06": 1.26, "DD-PBE0": 1.33, "HISS": 1.57}, "barrier_eV": {"r²SCAN": 1.66, "HSE06": 1.75, "DD-PBE0": 1.86, "HISS": 2.15, "HSE06, relaxed": 1.75}, "barrier's_range_across_methods": {"eV": 0.49, "percent_of_their_mean": 27}, "zero-point_change_eV": -0.14, "rates": {"100 °C": {"prefactor_THz": 4300.0, "log10_of_the_rate_per_second": {"r²SCAN": -6.8, "HSE06": -8.0, "DD-PBE0": -9.5, "HISS": -13.4, "HSE06, relaxed": -8.0}, "range_in_decades": 6.6, "H's_rate_over_D's": 3.5}, "250 °C": {"prefactor_THz": 1200.0, "log10_of_the_rate_per_second": {"r²SCAN": -0.9, "HSE06": -1.8, "DD-PBE0": -2.9, "HISS": -5.7, "HSE06, relaxed": -1.8}, "range_in_decades": 4.7, "H's_rate_over_D's": 2.2}, "400 °C": {"prefactor_THz": 700.0, "log10_of_the_rate_per_second": {"r²SCAN": 2.4, "HSE06": 1.7, "DD-PBE0": 0.9, "HISS": -1.3, "HSE06, relaxed": 1.7}, "range_in_decades": 3.7, "H's_rate_over_D's": 1.9}}, "notes": ["At the end, relaxing in HSE06 led to another structure, with a move of 0.5 Å, so that has no value."]}]}], "note_on_the_runs": "A run of rough relaxations has up to four, with the time of all and the steps of the longest.", "run_times": ["rough r²SCAN relaxations of a search, in our DFT code, 10 runs (181 atoms): 408 to 1,568 s each on 4 vCPUs (AMD EPYC, Intel Xeon).", "rough r²SCAN bands, with their saddles and descents, in our DFT code, 52 runs (181 atoms): 348 to 10,095 s each on 4 vCPUs (AMD EPYC, Intel Xeon).", "r²SCAN saddle search and single point, in our DFT code, 6 runs (181 atoms): 317 to 2,628 s each on 8 vCPUs (Intel Xeon).", "single points in HSE06, DD-PBE0, HISS, with the search for lower states, in our DFT code, 10 runs (181 atoms): 44 to 66 s each on one H100.", "HSE06 saddle search and single point, in our DFT code, 5 runs (181 atoms): 29 to 43 s each on one H100.", "r²SCAN relaxation and single point, in our DFT code, 5 runs (181 atoms): 219 to 560 s each on 8 vCPUs (AMD EPYC, Intel Xeon).", "HSE06 relaxation and single point, in our DFT code, 5 runs (181 atoms): 23 to 38 s each on one H100.", "the whole cell's rough r²SCAN force constants, by finite differences, in our DFT code, 7 runs (181 atoms): 202 to 296 s each on one H100."]}